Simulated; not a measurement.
{"formula": "Sc2Zr2N3", "space_group": "C2/m", "property": "pair of antisites", "of": {"defect": "Sc and Zr on each other's sites", "charge": 0}, "method": {"name": "r²SCAN supercell, relaxed in a fixed cell", "program": "dft", "known_error": "It wasn't checked against measurement; in our tests larger cells changed it by up to 0.52 eV, and may change it by more where the two atoms aren't neighbours or leave their sites."}, "notes": ["Two nearby atoms of unlike elements, from among Sc and Zr, were exchanged in a supercell of 63 atoms that repeats every 9.7 Å, and all atoms were relaxed in the fixed cell."], "caution": "Some of these results are doubtful; see the notes after them.", "values": {"energy_to_exchange_two_nearby_atoms_eV": -0.24}, "structure": {"cell": {"a": 10.711, "b": 3.237, "c": 5.571, "beta": 101.11}, "sites": [["Sc", "4i", 0.3734, 0, 0.1184], ["Zr", "4i", 0.1334, 0, 0.3643], ["N", "2a", 0, 0, 0], ["N", "4i", 0.2491, 0, 0.7554]], "relaxed_in": "r²SCAN", "starting_structure": "a calculated one from the Alexandria database"}, "ground_state": {"method": "r²SCAN", "program": "dft", "energy_above_hull_meV_per_atom": 77, "magnetic_order": "none"}, "notes_on_the_results": {"notes": ["The cheapest pair is Sc–Zr (3.13 Å), whose exchange takes −0.24 eV. Since that is below zero, the crystal is lower with some atoms exchanged than in this order.", "The mean distance to the atoms that were nearest to each site goes from 2.27 to 2.28 Å with Zr on Sc's site (5 N) and from 2.25 to 2.23 Å with Sc on Zr's site (4 N).", "A learned potential (PET-OMat) gave DFT its first guesses, and found no other low minimum by pushing the atoms around this pair, leaving aside any in which it goes back. Also relaxed: Sc–Zr (3.32 Å), 0.03 eV higher; Sc–Zr (3.28 Å), 0.03 eV higher."]}, "run_times": {"this_property": ["The learned potential PET-OMat, relaxations of a supercell with an antisite pair (63 atoms, 3 defect positions): 28 s on 16 vCPUs (AMD EPYC).", "r²SCAN relaxation in a fixed cell, 4 runs (63 atoms, 3×3×3 k-mesh, 4 steps): 35 to 61 s each on 16 vCPUs (AMD EPYC), summing to 3.3 min.", "r²SCAN single point, 7 runs: from 4 s (7 atoms, 243 k-points) to 15 min (63 atoms, 3×3×3 k-mesh, spin-polarised) on 4 vCPUs (Intel Xeon), summing to 50 min.", "r²SCAN single point, 2 runs (63 atoms): 7 s (3×3×3 k-mesh, spin-polarised) and 9 s (180 k-points) on one H100 GPU.", "r²SCAN single point, 2 runs (63 atoms, 180 k-points): 3.3 to 3.7 min each on 16 vCPUs (AMD EPYC).", "Together these used 6.2 vCPU-hours and 16 s of an H100.", "Its runs, timed or not, include those on the perfect crystal."]}}